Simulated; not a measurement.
{"formula": "NdPt2", "space_group": "Fd-3m", "property": "an error bar on a formation energy", "method": {"name": "BEEF-vdW's ensemble, starting from the crystal as relaxed in r²SCAN", "program": "VASP 6.6.1", "settings": {"compare": "elements"}, "run_in": "BEEF-vdW", "as_run": ["Energies in BEEF-vdW, by VASP. Each spread is one standard deviation over its ensemble of functionals, with the structures and densities held.", "The crystal was relaxed again in BEEF-vdW, without spin, as its ground state had no moments, and its volume grew by 3.7%."], "by_quantity": ["formation energy: BEEF-vdW, with its ensemble's spread"], "in_general": "The crystal, its elements and competing phases are relaxed in BEEF-vdW, which has an ensemble of variants (Wellendorff et al., 2012). All variants are GGAs with the same dispersion, so their spread misses shared errors. Of our 124 nonmagnetic compounds, 65% had a measured enthalpy within one spread. BEEF-vdW's formation enthalpies averaged 0.18 eV per atom too shallow for insulators, 0.12 for carbides, nitrides and borides, and about right for intermetallics. VASP gives the energies, their parts, forces and stresses, and ASE makes the ensemble's members from the parts. Our own scripts step the structures to their minima, take differences between phases, and work out the members' spread and shares.", "caveats": ["Our PAW files hold the 4f electrons of Nd in the core, as those of a trivalent ion, so its 4f moments and levels are left out unless a method treats that shell by name."]}, "notes": ["Energies in BEEF-vdW, by VASP. Each spread is one standard deviation over its ensemble of functionals, with the structures and densities held.", "It wasn't set against any competing phase."], "structure": {"origin_choice": 2, "cell": {"a": 7.757}, "sites": [["Nd", "8a", 0.125, 0.125, 0.125], ["Pt", "16d", 0.5, 0.5, 0.5]], "relaxed_in": "r²SCAN", "starting_structure": "a measured one from the Crystallography Open Database"}, "values": {"formation_energy_in_BEEF-vdW_in_eV_per_atom": -1.03, "spread_of_the_formation_energy_over_BEEF-vdW's_ensemble_in_eV_per_atom": 0.088}, "notes_on_the_results": {"notes": ["The crystal was relaxed again in BEEF-vdW, without spin, as its ground state had no moments, and its volume grew by 3.7%.", "Formation energy: −1.030 eV per atom, with a spread of 0.088, from double hcp Nd (space group P6_3/mmc) and fcc Pt (space group Fm-3m, ferromagnetic in BEEF-vdW, unlike the real metal)."], "on_the_method": {"uncertainty_of_the_calculation": {"formation energy": "0.09 eV per atom"}}}, "run_times": {"this_calculation": ["VASP, BEEF-vdW single point, 2 runs (6 atoms): 17 s (4×4×4 k-mesh, light settings) and 42 s (7×7×7 k-mesh) on 16 vCPUs (AMD EPYC).", "The learned potential PET-OMat, finite-difference Hessian to precondition DFT's relaxation (6 atoms): 10 s on 4 vCPUs (Intel Xeon).", "VASP, BEEF-vdW relaxation (6 atoms, 6×6×6 k-mesh, 4 steps): 3.4 min on 16 vCPUs (AMD EPYC).", "VASP, BEEF-vdW single point with its error ensemble, 3 runs: from 28 s (1 atom, 19×19×19 k-mesh, spin-polarised) to 77 s (4 atoms, 980 k-points) on 16 vCPUs, summing to 2.5 min.", "Together these used 1.9 vCPU-hours."]}}